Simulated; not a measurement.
{"formula": "AgNb3O8", "space_group": "Ibam", "property": "infrared spectrum", "method": {"name": "r²SCAN, from the harmonic vibrations at Γ and the Born charges", "program": "dft", "known_error": "In our tests of r²SCAN on 200 measured infrared and Raman lines of 41 crystals, half of the frequencies were within 1.6% and nine in ten within 7%, soft ones worst, but no intensity was compared with a measurement."}, "notes": ["By symmetry, the optical modes are 9Ag + 11B1g + 8B2g + 8B3g, seen in Raman spectra alone; 7B1u + 10B2u + 10B3u, seen in infrared spectra alone; and 6Au, seen in neither.", "Only a few kinds of bond are examined in naming a mode's motion, so it may also stretch others.", "The lines are at their harmonic, transverse frequencies. Stability away from Γ wasn't calculated. Intensities are areas, averaged over directions and for a mole of the formula as it's written. A relative one has the largest as 100, and is null where symmetry forbids the line. Brackets give the direction of the field that is absorbed. Only the main shares of the kinetic energy are given.", "The remaining notes are on the crystal's structure and ground state.", "The measured crystal that matches it was made under high pressure, and may be only metastable at normal pressure.", "A real form can lie above another if it is made at high pressure or temperature. DFT can also misrank two forms, as r²SCAN puts rutile above anatase, and hcp Co above bcc.", "r²SCAN puts Cu's and Ag's filled d levels too high, so such a compound's gap is typically 0.8 to 1.5 eV too narrow, and can close."], "caution": "Some of these results are doubtful; see the notes after them.", "values": {"infrared_active_lines": 27, "strongest_line_cm-1": 514, "its_intensity_km_per_mol": 3914, "total_intensity_km_per_mol": 19591, "highest_polar_longitudinal_frequency_cm-1": 832, "lines": [{"frequency_cm-1": 62, "symmetry": "B3g", "relative_intensity": null, "raman_active": true, "kinetic_energy": "Ag 98%"}, {"frequency_cm-1": 65, "symmetry": "B3u (∥ a)", "relative_intensity": 2, "raman_active": false, "kinetic_energy": "Ag 65%, Nb 23%"}, {"frequency_cm-1": 71, "symmetry": "B1g", "relative_intensity": null, "raman_active": true, "kinetic_energy": "Ag 89%"}, {"frequency_cm-1": 73, "symmetry": "B1u (∥ c)", "relative_intensity": 0, "raman_active": false, "kinetic_energy": "Ag 77%, Nb 17%"}, {"frequency_cm-1": 76, "symmetry": "B3u (∥ a)", "relative_intensity": 15, "raman_active": false, "kinetic_energy": "O 88%"}, {"frequency_cm-1": 83, "symmetry": "B2g", "relative_intensity": null, "raman_active": true, "kinetic_energy": "Ag 92%"}, {"frequency_cm-1": 96, "symmetry": "B2u (∥ b)", "relative_intensity": 0, "raman_active": false, "kinetic_energy": "Ag 69%, Nb 21%"}, {"frequency_cm-1": 108, "symmetry": "B3u (∥ a)", "relative_intensity": 4, "raman_active": false, "kinetic_energy": "Nb 74%, O 15%"}, {"frequency_cm-1": 118, "symmetry": "B2u (∥ b)", "relative_intensity": 39, "raman_active": false, "kinetic_energy": "O 76%, Nb 24%"}, {"frequency_cm-1": 122, "symmetry": "Ag", "relative_intensity": null, "raman_active": true, "kinetic_energy": "Nb 76%, O 24%"}, {"frequency_cm-1": 131, "symmetry": "Au", "relative_intensity": null, "raman_active": false, "kinetic_energy": "Nb 86%"}, {"frequency_cm-1": 141, "symmetry": "B3g", "relative_intensity": null, "raman_active": true, "kinetic_energy": "Nb 81%, O 19%"}, {"frequency_cm-1": 154, "symmetry": "B2g", "relative_intensity": null, "raman_active": true, "kinetic_energy": "Nb 94%"}, {"frequency_cm-1": 163, "symmetry": "B1g", "relative_intensity": null, "raman_active": true, "kinetic_energy": "Nb 72%, O 22%"}, {"frequency_cm-1": 167, "symmetry": "Ag", "relative_intensity": null, "raman_active": true, "kinetic_energy": "O 51%, Nb 49%"}, {"frequency_cm-1": 174, "symmetry": "B3g", "relative_intensity": null, "raman_active": true, "kinetic_energy": "O 78%, Nb 21%"}, {"frequency_cm-1": 182, "symmetry": "B1u (∥ c)", "relative_intensity": 5, "raman_active": false, "kinetic_energy": "Nb 65%, O 34%"}, {"frequency_cm-1": 198, "symmetry": "B2u (∥ b)", "relative_intensity": 4, "raman_active": false, "kinetic_energy": "O 47%, Nb 43%"}, {"frequency_cm-1": 198, "symmetry": "B2g", "relative_intensity": null, "raman_active": true, "kinetic_energy": "O 80%, Nb 18%"}, {"frequency_cm-1": 204, "symmetry": "Au", "relative_intensity": null, "raman_active": false, "kinetic_energy": "O 93%"}, {"frequency_cm-1": 224, "symmetry": "B1g", "relative_intensity": null, "raman_active": true, "kinetic_energy": "Nb 69%, O 28%"}, {"frequency_cm-1": 234, "symmetry": "B1u (∥ c)", "relative_intensity": 22, "raman_active": false, "kinetic_energy": "O 86%"}, {"frequency_cm-1": 238, "symmetry": "Ag", "relative_intensity": null, "raman_active": true, "kinetic_energy": "Nb 58%, O 42%"}, {"frequency_cm-1": 246, "symmetry": "B1g", "relative_intensity": null, "raman_active": true, "kinetic_energy": "O 93%"}, {"frequency_cm-1": 248, "symmetry": "B3g", "relative_intensity": null, "raman_active": true, "kinetic_energy": "O 56%, Nb 43%"}, {"frequency_cm-1": 253, "symmetry": "B3u (∥ a)", "relative_intensity": 40, "raman_active": false, "kinetic_energy": "O 74%, Nb 26%"}, {"frequency_cm-1": 258, "symmetry": "B2g", "relative_intensity": null, "raman_active": true, "kinetic_energy": "O 94%"}, {"frequency_cm-1": 264, "symmetry": "B1u (∥ c)", "relative_intensity": 17, "raman_active": false, "kinetic_energy": "O 62%, Nb 38%"}, {"frequency_cm-1": 275, "symmetry": "Ag", "relative_intensity": null, "raman_active": true, "kinetic_energy": "O 95%"}, {"frequency_cm-1": 281, "symmetry": "B1g", "relative_intensity": null, "raman_active": true, "kinetic_energy": "O 69%, Nb 31%"}, {"frequency_cm-1": 288, "symmetry": "B3u (∥ a)", "relative_intensity": 4, "raman_active": false, "kinetic_energy": "O 65%, Nb 35%"}, {"frequency_cm-1": 293, "symmetry": "B2g", "relative_intensity": null, "raman_active": true, "kinetic_energy": "O 73%, Nb 27%"}, {"frequency_cm-1": 306, "symmetry": "B3g", "relative_intensity": null, "raman_active": true, "kinetic_energy": "O 99%"}, {"frequency_cm-1": 307, "symmetry": "Au", "relative_intensity": null, "raman_active": false, "kinetic_energy": "O 100%"}, {"frequency_cm-1": 320, "symmetry": "B2u (∥ b)", "relative_intensity": 2, "raman_active": false, "kinetic_energy": "O 93%"}, {"frequency_cm-1": 325, "symmetry": "B2u (∥ b)", "relative_intensity": 24, "raman_active": false, "kinetic_energy": "Nb 52%, O 48%", "motion": "stretches Nb–O"}, {"frequency_cm-1": 334, "symmetry": "B1u (∥ c)", "relative_intensity": 5, "raman_active": false, "kinetic_energy": "O 97%"}, {"frequency_cm-1": 338, "symmetry": "B3u (∥ a)", "relative_intensity": 28, "raman_active": false, "kinetic_energy": "O 68%, Nb 32%"}, {"frequency_cm-1": 353, "symmetry": "B1g", "relative_intensity": null, "raman_active": true, "kinetic_energy": "O 88%"}, {"frequency_cm-1": 363, "symmetry": "B1g", "relative_intensity": null, "raman_active": true, "kinetic_energy": "Nb 61%, O 39%"}, {"frequency_cm-1": 365, "symmetry": "B2u (∥ b)", "relative_intensity": 4, "raman_active": false, "kinetic_energy": "O 63%, Nb 37%", "motion": "stretches Nb–O"}, {"frequency_cm-1": 392, "symmetry": "Ag", "relative_intensity": null, "raman_active": true, "kinetic_energy": "O 99%"}, {"frequency_cm-1": 411, "symmetry": "B3g", "relative_intensity": null, "raman_active": true, "kinetic_energy": "O 50%, Nb 50%", "motion": "stretches Nb–O"}, {"frequency_cm-1": 414, "symmetry": "Au", "relative_intensity": null, "raman_active": false, "kinetic_energy": "O 100%"}, {"frequency_cm-1": 419, "symmetry": "B3u (∥ a)", "relative_intensity": 5, "raman_active": false, "kinetic_energy": "O 81%, Nb 18%"}, {"frequency_cm-1": 425, "symmetry": "B2g", "relative_intensity": null, "raman_active": true, "kinetic_energy": "O 50%, Nb 50%", "motion": "stretches Nb–O"}, {"frequency_cm-1": 426, "symmetry": "B2u (∥ b)", "relative_intensity": 4, "raman_active": false, "kinetic_energy": "O 77%, Nb 23%"}, {"frequency_cm-1": 440, "symmetry": "Ag", "relative_intensity": null, "raman_active": true, "kinetic_energy": "O 97%"}, {"frequency_cm-1": 473, "symmetry": "Au", "relative_intensity": null, "raman_active": false, "kinetic_energy": "O 94%", "motion": "stretches Nb–O"}, {"frequency_cm-1": 477, "symmetry": "B1g", "relative_intensity": null, "raman_active": true, "kinetic_energy": "O 79%, Nb 21%"}, {"frequency_cm-1": 494, "symmetry": "B1u (∥ c)", "relative_intensity": 87, "raman_active": false, "kinetic_energy": "O 89%", "motion": "stretches Nb–O"}, {"frequency_cm-1": 511, "symmetry": "B3g", "relative_intensity": null, "raman_active": true, "kinetic_energy": "O 99%", "motion": "stretches Nb–O"}, {"frequency_cm-1": 514, "symmetry": "B2u (∥ b)", "relative_intensity": 100, "raman_active": false, "kinetic_energy": "O 77%, Nb 23%", "motion": "stretches Nb–O"}, {"frequency_cm-1": 517, "symmetry": "B2g", "relative_intensity": null, "raman_active": true, "kinetic_energy": "O 98%", "motion": "stretches Nb–O"}, {"frequency_cm-1": 541, "symmetry": "B3u (∥ a)", "relative_intensity": 16, "raman_active": false, "kinetic_energy": "O 79%, Nb 21%", "motion": "stretches Nb–O"}, {"frequency_cm-1": 584, "symmetry": "B3u (∥ a)", "relative_intensity": 62, "raman_active": false, "kinetic_energy": "O 94%", "motion": "stretches Nb–O"}, {"frequency_cm-1": 606, "symmetry": "B1g", "relative_intensity": null, "raman_active": true, "kinetic_energy": "O 88%", "motion": "stretches Nb–O"}, {"frequency_cm-1": 624, "symmetry": "Ag", "relative_intensity": null, "raman_active": true, "kinetic_energy": "O 94%", "motion": "stretches Nb–O"}, {"frequency_cm-1": 659, "symmetry": "B2u (∥ b)", "relative_intensity": 4, "raman_active": false, "kinetic_energy": "O 88%", "motion": "stretches Nb–O"}, {"frequency_cm-1": 678, "symmetry": "B1u (∥ c)", "relative_intensity": 1, "raman_active": false, "kinetic_energy": "O 99%", "motion": "stretches Nb–O"}, {"frequency_cm-1": 699, "symmetry": "B2g", "relative_intensity": null, "raman_active": true, "kinetic_energy": "O 98%", "motion": "stretches Nb–O"}, {"frequency_cm-1": 711, "symmetry": "B3g", "relative_intensity": null, "raman_active": true, "kinetic_energy": "O 98%", "motion": "stretches Nb–O"}, {"frequency_cm-1": 736, "symmetry": "Ag", "relative_intensity": null, "raman_active": true, "kinetic_energy": "O 99%", "motion": "stretches Nb–O"}, {"frequency_cm-1": 762, "symmetry": "B1g", "relative_intensity": null, "raman_active": true, "kinetic_energy": "O 97%", "motion": "stretches Nb–O"}, {"frequency_cm-1": 762, "symmetry": "B3u (∥ a)", "relative_intensity": 5, "raman_active": false, "kinetic_energy": "O 99%", "motion": "stretches Nb–O"}, {"frequency_cm-1": 793, "symmetry": "Au", "relative_intensity": null, "raman_active": false, "kinetic_energy": "O 100%", "motion": "stretches Nb–O"}, {"frequency_cm-1": 823, "symmetry": "Ag", "relative_intensity": null, "raman_active": true, "kinetic_energy": "O 99%", "motion": "stretches Nb–O"}, {"frequency_cm-1": 826, "symmetry": "B2u (∥ b)", "relative_intensity": 0, "raman_active": false, "kinetic_energy": "O 96%", "motion": "stretches Nb–O"}, {"frequency_cm-1": 835, "symmetry": "B1g", "relative_intensity": null, "raman_active": true, "kinetic_energy": "O 96%", "motion": "stretches Nb–O"}]}, "structure": {"cell": {"a": 7.396, "b": 10.359, "c": 7.048}, "sites": [["Ag", "4a", 0, 0, 0.25], ["Nb", "4b", 0.5, 0, 0.25], ["Nb", "8j", 0.2453, 0.2338, 0], ["O", "8j", 0.0124, 0.1684, 0], ["O", "8j", 0.1097, 0.5744, 0], ["O", "16k", 0.1924, 0.3581, 0.1994]], "relaxed_in": "r²SCAN", "starting_structure": "a measured one from the Crystallography Open Database"}, "ground_state": {"method": "r²SCAN", "program": "dft", "energy_above_hull_meV_per_atom": 9, "magnetic_order": "none"}, "notes_on_the_results": {"notes": ["The second strongest line, at 494 cm⁻¹, is 87% as strong as the strongest, so a small error could make them change places.", "The Born charges, as means over directions and each element's atoms, are 1.51 for Ag, 6.97 for Nb and −2.80 for O. A line's dipole needn't follow from the mean Born charges, since their principal values run from −5.16 to −1.00 for O.", "The remaining notes are on the crystal's structure and ground state.", "The crystal lies 9 meV per atom above another structure of this formula, one built by analogy with a form of AgTa₃O₈, in space group P2_1/c."]}, "run_times": {"this_property": ["r²SCAN DFPT Γ-point phonons, permittivity and Born charges with their ground state (24 atoms, 72 k-points, further k-points of its own for the field's response): 6 s on one H100 GPU.", "r²SCAN DFPT Γ-point phonons with their ground state (24 atoms, 6×6×6 k-mesh): 2.9 min on 16 vCPUs (AMD EPYC).", "Together these used 46 vCPU-minutes and 6 s of an H100."]}}